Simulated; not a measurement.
{"formula": "W2CoRh5", "space_group": "Amm2", "property": "relaxed structure and formation energy", "method": {"name": "r²SCAN", "program": "dft", "known_error": "On magnetic metals in our tests, it missed measured formation enthalpies by 0.08 eV per atom and volumes by 2% on average. Its competing phases and elements may have used any of our builds. Put on one zero, their energies agreed within 0.13 meV per atom in nine of ten, but about one magnetic run in fifty ended in another state."}, "notes": ["A learned potential took the relaxation's first steps, and DFT finished it. No distortion of lower symmetry was looked for, except any that an order of spins or orbitals brings, so the crystal may be unstable against one.", "The values with spin–orbit coupling rest on a further run, with no atom moved and the spins started along c. All the others leave it out.", "The hull is built from a list of measured and predicted phases of these elements, in the same method. Most of those were relaxed by a learned potential and then loosely by DFT, which in a few left the potential's cell as it was.", "In our tests the cohesive energies of 22 transition metals missed by 0.4 eV per atom on average, and a compound carries its elements' errors in proportion.", "The states at the Fermi level are averaged over about 0.1 eV.", "A label such as W1 counts that element's sites, in the structure's order.", "The formation energy is relative to bcc W, ferromagnetic fcc Co (lower in r²SCAN than its usual form) and fcc Rh.", "Our list of phases has no other structure of this formula, so none was compared.", "r²SCAN puts the magnetic metals Cr, Fe and Co too low in energy beside many of their compounds, so one that has been made can seem unstable, most of all where that element is among its competing phases. In our tests, the formation energies of CoSb, Co₂P, Zr₂Co, HfCo₂, FeGe, FeSi and Cr₃Si lay about 0.1 to 0.2 eV per atom above measured ones, but those of Pt's alloys with Cr or Fe (CrPt₃, FePt, FePt₃ and Fe₃Pt) lay about as far below.", "r²SCAN can give a metal moments that are too large, or that the real one lacks, and can choose the wrong order."], "values": {"formation_energy_eV_per_atom": -0.216, "energy_above_hull_meV_per_atom": 23, "cohesive_energy_eV_per_atom": 6.2, "band_gap_eV": 0.0, "states_at_fermi_level_per_eV_per_atom": 0.48, "unenhanced_sommerfeld_coefficient_mJ_per_K2_per_mol_of_atoms": 1.13, "density_g_per_cm3": 14.22, "volume_Å3_per_atom": 13.74, "magnetic_order": "ferromagnetic", "kind_of_order_is_decided_in_this_method": true, "net_moment_μB_per_formula_unit": 1.72, "formation_energy_with_spin_orbit_eV_per_atom": -0.209, "band_gap_with_spin_orbit_eV": 0.0, "states_at_fermi_level_with_spin_orbit_per_eV_per_atom": 0.49, "dimensions_of_bonding": 3, "is_polar": true, "nearest_neighbours_Å": {"W–Rh": 2.64, "W–Co": 2.65, "Rh–Rh": 2.66}, "neighbours": {"W1": "10 Rh at 2.67 to 2.73 Å and 2 Co at 2.71 Å [anticuboctahedron]", "W2": "10 Rh at 2.64 to 2.78 Å and 2 Co at 2.65 Å [anticuboctahedron]", "Co": "4 W (2 at 2.65 and 2 at 2.71 Å) and 8 Rh (4 at 2.65, 2 at 2.69 and 2 at 2.72 Å) [anticuboctahedron]", "Rh1": "8 Rh (4 at 2.66, 2 at 2.70 and 2 at 2.72 Å) and 4 W (2 at 2.68 and 2 at 2.71 Å) [anticuboctahedron]", "Rh2": "6 Rh (2 at 2.66, 2 at 2.70 and 2 at 2.71 Å), 4 W (2 at 2.67, 1 at 2.69 and 1 at 2.73 Å) and 2 Co at 2.69 and 2.72 Å [anticuboctahedron]", "Rh3": "4 W (1 at 2.64, 2 at 2.67 and 1 at 2.78 Å), 2 Co at 2.65 Å and 6 Rh at 2.68 to 2.75 Å [anticuboctahedron]"}, "shortest_distances_of_other_pairs_Å": {"W–W": 3.79}, "lowest_mixture_of_other_formulas": [{"formula": "WRh3", "space_group": "P6_3/mmc", "share_of_atoms": 0.5, "formation_energy_eV_per_atom": -0.28, "structure_is_from": "the Materials Project"}, {"formula": "WRh2", "space_group": "Pnma", "share_of_atoms": 0.375, "formation_energy_eV_per_atom": -0.264, "structure_is_from": "Alexandria"}, {"formula": "Co", "share_of_atoms": 0.125}], "energy_above_that_mixture_meV_per_atom": 23}, "structure": {"cell": {"a": 4.322, "b": 5.424, "c": 9.377}, "sites": [["W", "2a", 0, 0, 0], ["W", "2b", 0.5, 0, 0.3376], ["Co", "2a", 0, 0, 0.5007], ["Rh", "2b", 0.5, 0, 0.8317], ["Rh", "4d", 0, 0.25, 0.2524], ["Rh", "4e", 0.5, 0.247, 0.5797]], "relaxed_in": "r²SCAN", "before_relaxation": {"source": "a calculated one from the Open Quantum Materials Database", "space_group": "Amm2", "cell": {"a": 4.337, "b": 5.469, "c": 9.474}, "sites": [["W", "2a", 0, 0, 0], ["W", "2b", 0.5, 0, 0.3381], ["Co", "2a", 0, 0, 0.4981], ["Rh", "2b", 0.5, 0, 0.832], ["Rh", "4d", 0, 0.2497, 0.2503], ["Rh", "4e", 0.5, 0.2453, 0.5802]]}}, "run_times": {"relaxation_and_ground_state": ["The learned potential PET-OMat, first guess at the structure, which DFT may not use (8 atoms): 12 s on 4 vCPUs (AMD EPYC).", "r²SCAN single point, 6 runs (8 atoms): from 11 s (300 k-points, light settings) to 28 s (384 k-points, spin-polarised, light settings) on 4 vCPUs (AMD EPYC), summing to 2.0 min.", "r²SCAN single point, 10 runs (spin-polarised): from 13 s (16 atoms, 180 k-points, light settings) to 2.2 min (32 atoms, 336 k-points) on 16 vCPUs (AMD EPYC), summing to 6.1 min.", "r²SCAN relaxation, 3 runs (spin-polarised): from 22 s (8 atoms, 360 k-points, 5 steps) to 1.7 min (32 atoms, 96 k-points, 4 steps) on 16 vCPUs (AMD EPYC), summing to 2.5 min.", "r²SCAN single point with band energies (8 atoms, 1,344 k-points, bands at 317 k-points, spin-polarised): 42 s on 16 vCPUs (AMD EPYC).", "r²SCAN single point with density of states (8 atoms, 189 k-points, 1,512-point k-mesh for the density of states, spin-polarised): 20 s on 16 vCPUs (AMD EPYC).", "r²SCAN+SOC single point with density of states (8 atoms, 189 k-points, 1,512-point k-mesh for the density of states): 46 s on 16 vCPUs (AMD EPYC).", "Together these used 2.9 vCPU-hours."]}}